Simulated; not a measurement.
{"formula": "Au3Sb2F18", "space_group": "P2_1/c", "property": "orbital make-up of the electronic states", "method": {"name": "r²SCAN+rVV10, with Löwdin's projections of the states", "program": "our DFT code", "known_error": "In our tests on 61 crystals, our DFT code and VASP agreed within 0.05 eV on a centre and 1 point on a share nine times in ten, but another choice of orbitals often changes a share by 10 to 60% of itself, and typically moves a centre by 0.1 eV, or by 0.3 for an early metal's d and 0.7 for a metal's p."}, "notes": ["Our DFT code projects the states on free atoms' orbitals, made orthogonal by Löwdin's method, and our own script averages over energy, so counts and shares are approximate.", "A shell's centre is the mean energy of the middle 80% of its filled states, over all its element's atoms, and its marks are the means around their 10% and 90% points. Its count includes its share of the bonds, so a formally empty shell has one too.", "What a shell has below the lowest energy that is counted, as in the 2s bands of N, O and F, is left out, so its count can be short.", "Energies are from the valence-band top, and states are counted down to −12 eV, or −17 for Sb 5s. A shell may have gaps between its marks, so its centre is a mean and needn't be a level. Weight in a distant band can pull a mark far out, and the centre too.", "The shares of the highest filled and the lowest empty state are means over any states that are degenerate with them. Those within 0.3 eV can differ, since a flatter band nearby can outweigh that state.", "The rest of the states lies in shells that aren't named, such as most elements' outer s, or in no orbital, as between the atoms. Most metals' empty p shells aren't projected on, so their neighbours' counts and shares take in part of that weight.", "These states are calculated without spin–orbit coupling, which would split Au 5d and Sb 5p.", "The remaining notes are on the crystal's structure and ground state.", "Without a U, the gap in r²SCAN+rVV10 of a compound with moments on an open d shell can be several times too narrow.", "With spin–orbit coupling a gap in r²SCAN+rVV10 is usually too narrow, so it needn't be nearer the real one than the gap without.", "r²SCAN+rVV10 can choose the wrong magnetic order, or give one to a crystal that really has none."], "caution": "The crystal's structure or ground state is in some doubt; see the notes after the results.", "values": {"filled_shells": {"Au 5d": {"electrons_per_atom": 8.8, "centre_eV": -2.78, "lower_mark_eV": -6.4, "upper_mark_eV": -0.9}, "Sb 5s": {"electrons_per_atom": 0.6, "centre_eV": -8.44, "lower_mark_eV": -8.7, "upper_mark_eV": -6.6}, "Sb 5p": {"electrons_per_atom": 0.8, "centre_eV": -5.02, "lower_mark_eV": -6.5, "upper_mark_eV": -3.1}, "F 2p": {"electrons_per_atom": 5.6, "centre_eV": -3.38, "lower_mark_eV": -6.1, "upper_mark_eV": -1.6}}, "shares_within_0.3_eV_of_the_valence_band_top_percent": {"Au 5d": 55, "F 2p": 42, "the rest": 4}, "shares_within_0.3_eV_of_the_conduction_band_bottom_percent": {"Au 5d": 62, "F 2p": 33, "the rest": 5}, "shares_of_the_highest_filled_state_percent": {"Au 5d": 55, "F 2p": 42, "the rest": 4}, "shares_of_the_lowest_empty_state_percent": {"Au 5d": 61, "F 2p": 32, "the rest": 6}}, "structure": {"cell": {"a": 8.92, "b": 8.259, "c": 9.892, "beta": 118.49}, "sites": [["Au", "2a", 0, 0, 0], ["Au", "4e", 0.1706, 0.1696, 0.3672], ["Sb", "4e", 0.3638, 0.6247, 0.2259], ["F", "4e", 0.0948, 0.2107, 0.6836], ["F", "4e", 0.1393, 0.5241, 0.7435], ["F", "4e", 0.1674, 0.6296, 0.2518], ["F", "4e", 0.1972, 0.1324, 0.9859], ["F", "4e", 0.225, 0.03, 0.5497], ["F", "4e", 0.2588, 0.7151, 0.5737], ["F", "4e", 0.4356, 0.0609, 0.8481], ["F", "4e", 0.4588, 0.1026, 0.3233], ["F", "4e", 0.4819, 0.728, 0.8856]], "relaxed_in": "r²SCAN+rVV10", "starting_structure": "a measured one from the Crystallography Open Database"}, "ground_state": {"method": "r²SCAN+rVV10", "program": "our DFT code", "energy_above_hull_meV_per_atom": 0, "magnetic_order": "antiferromagnetic"}, "notes_on_the_results": {"notes": ["The remaining notes are on the crystal's structure and ground state.", "The ground state's band edges weren't searched for again with spin–orbit coupling, so its gap with that may be too wide."]}, "run_times": {"this_property": ["Our DFT code, r²SCAN+rVV10 single point with density of states (46 atoms, 3×3×3 k-mesh, 7×7×7 k-mesh for the density of states, spin-polarised): 8.2 min on 16 vCPUs (AMD EPYC)."]}}